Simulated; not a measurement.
{"formula": "InSbS3", "space_group": "Pnma", "property": "point defect", "of": {"defect": "Sb on In's site"}, "method": {"name": "r²SCAN+rVV10 supercell at one k-point, searched from several starting structures in PBEsol, corrected for its size, and set against HSE06's band edges, with the energies of the states that are stable or nearly so from a larger supercell of 120 atoms", "program": "VASP 6.6.1, with our DFT code for the band edges and the permittivity, and pydefect 0.10.1 for the correction", "known_error": "This sort of defect wasn't checked systematically, but donors' levels deeper than 0.1 eV were 0.4 eV from measured ones on average, and anion vacancies' 0.6 eV; formation energies were 0.5 eV off for Schottky and Frenkel pairs, nearly all in halides, and a like calculation of neutral oxygen vacancies was 0.8 eV off; those tests had no larger supercell."}, "notes": ["Charges from +2 to 0 were calculated, in a supercell of 60 atoms whose images lie 10.1 Å apart. There, at one mean-value k-point, away from Γ, VASP relaxed 15 defect structures with PBEsol, and then, with r²SCAN+rVV10, the best at each charge that the defect held. A relaxation stops, often at its first step in the second functional, once it is predicted to gain under 4 meV more in the first or 8 meV in the second, and that gain is counted. One that runs out of steps may have up to 50 meV left. The size correction (after Kumagai and Oba) uses a static permittivity of 16 to 37 by axis.", "The remaining notes are on the crystal's structure and ground state.", "The gap in r²SCAN+rVV10 is typically 20 to 30% too narrow, by our tests."], "caution": "Some of these results are doubtful; see the notes after them.", "structure": {"cell": {"a": 9.325, "b": 3.824, "c": 13.277}, "sites": [["In", "4c", 0.1526, 0.25, 0.0438], ["Sb", "4c", 0.0268, 0.25, 0.6505], ["S", "4c", 0.001, 0.25, 0.8833], ["S", "4c", 0.1587, 0.25, 0.484], ["S", "4c", 0.3094, 0.25, 0.2082]], "relaxed_in": "r²SCAN+rVV10", "starting_structure": "a calculated one from the Materials Project"}, "values": {"host_band_gap_eV": 2.14, "stable_charges": [2, 1, 0], "further_charges_may_be_stable": true, "transition_levels": [{"charges": "+2/+1", "above_valence_band_eV": 0.95, "below_conduction_band_eV": 1.19}, {"charges": "+1/0", "above_valence_band_eV": 0.95, "below_conduction_band_eV": 1.18}], "formation_energy_with_fermi_level_at_valence_band_top_eV": {"+2": -1.65, "+1": -0.7, "0": 0.25}, "formation_energy_with_fermi_level_in_mid_gap_eV": 0.25, "growth_for_these_energies": {"favours_the_defect": "most", "chemical_potentials_from_elements_at_0_K_eV": {"Sb": 0.0, "In": -1.19}, "in_equilibrium_with": ["solid Sb₂S₃ from the Materials Project"]}, "opposite_growth": {"chemical_potentials_from_elements_at_0_K_eV": {"Sb": 0.0, "In": -1.08}, "in_equilibrium_with": ["solid In₂S₃ from the Materials Project"], "adds_to_formation_energy_eV": 0.11}, "unpaired_electrons": {"+2": 0, "+1": 1, "0": 0}, "capture_of_a_carrier": {"charge_before": 1, "captures": "electron", "zero_phonon_line_eV": 1.18, "relaxation_energy_eV": 0.38, "mean_phonon_energy_meV": 32, "huang_rhys_factor": 12.1, "classical_barrier_to_nonradiative_capture_eV": 0.41, "emission_peak_if_radiative_eV": 0.8, "emission_width_at_300_K_eV": 0.35}}, "ground_state": {"method": "r²SCAN+rVV10", "program": "our DFT code", "energy_above_hull_meV_per_atom": 0, "magnetic_order": "none"}, "notes_on_the_results": {"notes": ["Aligned by the mean electrostatic potential, HSE06's valence-band top lies 0.30 eV below r²SCAN+rVV10's, and its conduction-band bottom 0.21 eV above r²SCAN+rVV10's, whose gap is 1.62 eV with the supercell's settings. These values leave out spin–orbit coupling, which narrows the ground state's gap by 0.03 eV. Unless it is said below, a deep level stays put while those edges move, so its depth changes by that edge's shift.", "With r²SCAN+rVV10, VASP also relaxed the states that are stable or nearly so in a larger supercell, of 120 atoms whose images lie 14.8 Å apart, and corrected them likewise. That changed their energies by −0.06 eV at +2, +0.02 eV at +1 and +0.01 eV at 0. The results include those changes, while the structures, the relaxation that follows a capture and any other state's energy are the first cell's. Counting from the valence-band top, the first cell alone gave (+2/+1) at 0.87 eV; (+1/0) at 0.96 eV.", "At a charge of +2, it has 6 S at 2.49 to 2.63 Å, where In had 6 S at 2.56 to 2.72 Å. At a charge of +1, with one unpaired electron and 69% of the atoms' spin on one Sb and four S, it has 6 S at 2.54 to 2.76 Å, where In had 6 S at 2.56 to 2.72 Å. At a charge of 0, it has 6 S at 2.59 to 2.88 Å, where In had 6 S at 2.56 to 2.72 Å.", "At a charge of +1 the defect can capture an electron from the conduction-band bottom, which frees 1.18 eV. The atoms then move, by 2.4 amu^½ Å in mass-weighted distance, and give 0.38 eV to phonons, so the emission peaks at 0.80 eV. Of that relaxation, 0.13 eV is the correction for the cell's size, mostly for the ions' polarisation beyond it. The motion and its forces are only those within the cell. By the forces that set off that motion, the phonons' mean energy is 32 meV, and so the Huang–Rhys factor is 12. That makes the band 0.26 eV wide at half its height in the cold, and 0.35 eV at 300 K. The two states' parabolas cross 0.41 eV up, which is the classical barrier to capture without light. Any error in HSE06's gap passes into these energies. Stiff modes rule the phonons' mean energy, so the Huang–Rhys factor is a lower bound. In our tests in GaN, this method's emission peaks were 0.15 to 0.9 eV too low.", "No run was made at a negative charge, since the search stops where PBEsol shows no level of the defect's own for more electrons, so such a state isn't ruled out.", "With the Fermi level less than 0.83 eV above the valence-band top its energy is below zero, so it would form until it had pushed the Fermi level back.", "The charge +1 is stable by only 0.01 eV, which is within this method's error, so it may not be stable at all. Only the nearest neighbours are listed, so longer bonds may be left out.", "The remaining notes are on the crystal's structure and ground state.", "Learned potentials relaxed some other structures of this formula and put them higher, and DFT didn't calculate them, so one may still be lower."]}, "run_times": {"this_property": ["Our DFT code, r²SCAN single point, 2 runs (20 atoms): 11 s (20 k-points) and 27 s (84 k-points) on 4 vCPUs (AMD EPYC).", "Our DFT code, r²SCAN single point with band energies, 2 runs (20 atoms, 20 k-points): 8 s (bands at 24 k-points) and 14 s (bands at 67 k-points) on 16 vCPUs (AMD EPYC).", "Our DFT code, r²SCAN single point with band energies (20 atoms, 48 k-points, bands at 4 k-points): 20 s on 4 vCPUs (AMD EPYC).", "Our DFT code, HSE06 single point with band energies (20 atoms, 24 k-points, bands at 7 k-points): 4.7 min on 16 vCPUs (AMD EPYC).", "Our DFT code, r²SCAN DFPT Γ-point phonons, permittivity and Born charges with their ground state (20 atoms, 36 k-points, further k-points of its own for the field's response): 95 s on 16 vCPUs (AMD EPYC).", "pydefect, finite-size charge corrections, 9 runs: 2 to 3 s each on 4 vCPUs (AMD EPYC), summing to 20 s.", "Its runs, timed or not, include those on the perfect crystal, and any on an element, but not those behind its hull of competing phases."]}}